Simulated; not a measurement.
{"film": "amorphous In–Ga oxide (In:Ga = 1:5)", "defect": "an oxygen vacancy", "series": "Oxygen vacancies in amorphous In–Ga oxide (In:Ga = 1:5), from site to site", "method": "Plane-wave PAW DFT in our DFT code, at the one k-point (¼, ¼, ¼) and at the film's own fixed lattice. r²SCAN found the structures, with the middle of a smooth cutoff at 330 eV in the searches and then at 540 eV. HSE06, DD-PBE0 and HISS are single points at those structures, at 510 eV. DD-PBE0 has 1/ε∞ = 0.298 of exact exchange, by the film's calculated ε∞, and HISS is a double range-separated hybrid. An even number of electrons was relaxed without spin, and then tested for a lower magnetic state in r²SCAN, but in the hybrids only at saddles with a narrow gap. \"HSE06, relaxed\" is no single point, but has each structure converged again in HSE06. At each charge DFT relaxed starting structures about the site, and for a full shell that stayed there a learned potential proposed more. The lowest form at the site was taken, which needn't be the lowest in the cell. Where hops were searched, it then settled, step by step, into any lower minimum that it reaches with its electrons kept, either over less than 0.2 eV or, if that minimum is no hop away, by a way no higher than its lowest hop. Values are for the settled form unless they say otherwise. A vacancy lies at that O site of the perfect film which is left over when all O are matched to those by the least movement, so it can move while trapped electrons stay on some of the same metals. An ionised one often settles at another site, and its main level then includes that move. Annealing, which wasn't done, would let an ionised one find lower sites and the glass close up further about it, and so raise its levels. A formation energy has the Fermi level at the conduction edge, counts O from ½O₂ and H from ½H₂ at rest, and has Kumagai and Oba's correction for a charge's images. A level (q/q′) is the Fermi level at which those charges tie. Levels are counted from the same method's conduction edge in the perfect cell, with its atoms at rest, so a negative one is in the gap and a positive one in the band. That edge is at Γ, from a 2×2×2 mesh. Electrons that spread over more than a quarter of the atoms are the band's, and give no value. Atoms' shares and charges, lengths and harmonic wavenumbers are r²SCAN's. A free energy adds the ideal gas and three modes for each atom that comes or goes, and no other change in the film's vibrations or edges. To see whether the glass itself had relaxed, each full shell's form was undone, with any missing O put back in the best of up to 25 holes. A form one hop away wasn't, and may include such a gain. It's the end of one of the lowest few hops, and others may end lower. In, Ga and Zn count as bonded to O within 2.65, 2.35 and 2.5 Å, and to H within 2.45, 2.2 and 2.25. A bond to O is broken or made if it passes that by 0.15 Å on both sides. Coordinates are in Å from the O, the vacant site, the H or the middle of two H.", "film's_making": "The film is modelled by 8 cubic, periodic and stoichiometric cells of 180 atoms, with no surface and no hydrogen of their own. A learned potential cooled each from a melt, at 10 K/ps from 1,900 to 700 K, at no pressure. r²SCAN relaxed the cells to zero pressure, though a cube keeps a shear stress of about 1 GPa, and aged them: it put a vacancy (neutral, and +2) or a proton at each O, or a hydride beside each metal atom, relaxed, undid that and relaxed again, and kept any form that was over 0.04 eV lower with no O–O or metal–metal bond. A wider search can still find lower ones. A sputtered or ALD film isn't made so, and its structure may differ.", "known_errors": "At 34 sites r²SCAN's search was repeated with twice the effort and another seed. Of their 60 forms, 49 kept their energy within 0.05 eV. Seven came out lower, by up to 0.4 eV (about 30% of r²SCAN's gap), and four higher, by up to 0.75. Forms in five compositions were relaxed again in cells eight times as large, in r²SCAN at the lower cutoff and with no new search. Some bare vacancies then gave their electrons to the band, and fell by 0.4 to 1.5 eV (30% of r²SCAN's gap or more), so the small cell can hold forms that a film wouldn't. They were all three neutral ones whose filled level lay within 0.3 eV of the conduction edge, three of 13 from there to 0.7, and seven of nine at +1 within 0.6, but none of 13 deeper forms. With electrons kept at the defect, 39 levels moved by 0.05 eV (root mean square; 4% of that gap), and 81 formation energies by 0.06, but 20 others, in which more than five atoms move over 0.5 Å, by 0.18 (15%). At the same structures, 16 r²SCAN levels differed in VASP by 0.04 eV, and 40 formation energies by 0.07 (root mean squares; 3 and 5% of the gap). From each method's conduction edge, 29 levels lay on average 0.57 eV higher in r²SCAN than in the RPA with G₀W₀'s edge, and 0.40 higher in HSE06 (19 and 14% of G₀W₀'s gap). DD-PBE0's and HISS's differed from the RPA's by 2 and 5% of it (root mean squares), though their gaps are 17% wider. Where the ionised vacancy barely stays at its site, how far it settles depends on the search. ", "lab_check": "We found no measured thermodynamic level or formation energy of this defect in an amorphous film, so those and their trends with composition are unchecked. In crystalline ZnO, each method makes the vacancy deep, with no stable +1 charge, as is observed. Its filled level's depth there was 32% (1.0 eV) less than its absorption peak's energy in HSE06, which misses our bar of 0.8 eV, and 9 to 11% less in DD-PBE0 and HISS. With no bar set, 53 neutral vacancies' filled levels in amorphous InGaZnO₄ were compared with the mean optical depths of states in two sorts of transistor, which were put down to vacancies only by comparison with DFT. On average HSE06's were 17 and 31% too shallow, DD-PBE0's 36 and 13% too deep, and HISS's within 15%. HSE06's gap of amorphous InGaZnO₄ is 21% under measured ones, and DD-PBE0's and HISS's are 8 to 9% over.", "cell": {"atoms": "In12 Ga60 O108", "side_Å": 12.98, "film's_density_g/cm³": 5.5}, "site": "cell 8, site 99 (InGa2), an O that was chosen at random, apart from its cell's others", "that_O_in_the_perfect_film": {"its_metals_(and_how_many_O_each_has)": "Ga at 1.87 Å (4 O), Ga at 1.89 Å (5 O), In at 2.13 Å (5 O)", "Bader_charge_e": -1.31, "electron's_potential_energy_over_the_mean_at_O_eV": 0.09, "atoms_within_3.5_Å_xyz": "O 0.00 0.00 0.00; Ga -0.55 -0.44 1.73; Ga 0.70 -0.53 -1.67; In -1.09 1.75 -0.53; O 0.08 1.31 -2.31; O -2.26 -1.54 0.46; O -1.31 1.23 2.12; O 1.43 -2.22 -1.11; O 1.05 -0.38 2.69; O -0.74 -1.38 -2.52; Ga -1.89 -2.13 -1.26; O -0.09 3.20 0.79; O -2.96 0.85 -1.19; Ga 2.38 -2.26 0.43; O 2.51 0.09 -2.15; O 3.38 -0.72 0.47"}, "cell's_gap_eV": {"r²SCAN": 1.92, "HSE06": 3.04, "DD-PBE0": 4.22, "HISS": 4.04, "HSE06, relaxed": 3.08}, "calculated_static_permittivity_in_the_correction": 11.8, "charges": [{"charge": "+2", "starting_structures": "23, of which 23 went to another place or bonding", "has_settled_at_another_O_site": {"its_metals_(and_how_many_O_each_has)": "Ga at 1.86 Å (4 O), Ga at 1.88 Å (5 O), Ga at 2.20 Å (5 O)", "Bader_charge_e": -1.31, "electron's_potential_energy_over_the_mean_at_O_eV": 0.07}, "from_the_chosen_site_Å": 2.78, "film's_change": {"furthest_move": "O by 1.59 Å", "move_over_0.5_Å": "1 O and 1 Ga", "bonds_broken": "3 Ga–O", "bonds_made": "1 In–O"}, "atoms_within_3.5_Å_xyz": "O 1.18 0.99 -0.42; Ga 0.65 -0.32 -1.63; O -1.18 -0.16 -1.88; Ga -1.70 1.28 -0.75; O 0.38 0.03 2.30; Ga 1.63 1.03 1.40; Ga -0.40 -1.63 1.90; O 1.20 -2.04 -1.36; O -2.10 -1.44 1.13; O -1.75 2.18 0.96; O -0.86 2.58 -1.73; O 0.29 -3.08 1.04; O 0.91 2.73 1.67; In 1.04 3.20 -0.88", "formation_energy_eV": {"r²SCAN": 4.21, "HSE06": 4.51, "DD-PBE0": 5.56, "HISS": 5.53, "HSE06, relaxed": 4.59}, "of_which_the_images'_correction_in_r²SCAN_eV": 0.48, "a_lower_form_one_hop_away": {"hop": "the vacancy moves", "barrier_in_r²SCAN_eV": 0.3, "formation_energy_eV": {"r²SCAN": 2.91, "HSE06": 3.22, "DD-PBE0": 4.3, "HISS": 4.29, "HSE06, relaxed": 3.29}}}, {"charge": "+1", "starting_structures": "6, of which 6 gave electrons to the conduction band", "no_form": "r²SCAN found none here, and the hybrids weren't tried."}, {"charge": "0", "starting_structures": "34, of which 8 gave electrons to the conduction band", "trapped_electrons": {"of_the_highest_filled_level": "Ga with 3 O has 23% (and gains 0.73 e), In with 4 O has 16% (and gains 0.50 e)", "closest_of_those_metals": "Ga–In at 2.74 Å, against 3.11 in the perfect film"}, "film's_change": {"furthest_move": "O by 1.02 Å", "move_over_0.5_Å": "2 O", "bonds_broken": "2 Ga–O", "bonds_made": "1 Ga–O"}, "atoms_within_3.5_Å_xyz": "Ga 0.55 -0.45 -1.45; Ga -0.83 -0.50 1.81; In -0.99 1.73 -0.87; O -1.94 -1.11 0.35; O 1.20 -2.17 -0.93; O 0.87 -0.47 2.53; O -1.34 1.18 2.31; O -0.76 -1.27 -2.54; Ga -1.83 -2.06 -1.26; O 2.17 0.18 -2.15; O -0.13 3.09 0.79; Ga 2.32 -2.29 0.49; O 3.27 -0.73 0.41; O -3.05 0.99 -1.26; Ga 3.30 0.93 -0.60", "trapped_electrons'_Kohn–Sham_level_eV": {"r²SCAN": -1.34, "HSE06": -2.02, "DD-PBE0": -3.06, "HISS": -2.63, "HSE06, relaxed": -2.04}, "formation_energy_eV": {"r²SCAN": 4.23, "HSE06": 4.09, "DD-PBE0": 4.2, "HISS": 4.55, "HSE06, relaxed": 4.1}}], "level_(+2/0)_from_the_conduction_edge_eV": {"r²SCAN": 0.01, "HSE06": -0.21, "DD-PBE0": -0.68, "HISS": -0.49, "HSE06, relaxed": -0.25}, "that_level_with_the_lower_forms_one_hop_away_eV": {"r²SCAN": 0.66, "HSE06": 0.43, "DD-PBE0": -0.05, "HISS": 0.13, "HSE06, relaxed": 0.4}, "stable_charge_at_the_conduction_edge,_before_any_hop": {"r²SCAN": "+2", "HSE06": "0", "DD-PBE0": "0", "HISS": "0", "HSE06, relaxed": "0"}, "those_methods_agree_on_it": false, "notes": ["In HSE06, HISS and relaxed HSE06, the other charge is the stable one after that hop."], "note_on_the_runs": "A run of rough relaxations has up to four, with the time of all and the steps of the longest.", "run_times": ["rough r²SCAN relaxations of a search, in our DFT code, 8 runs (179 to 180 atoms): 34 to 427 s each on 8 vCPUs (AMD EPYC).", "rough r²SCAN relaxations of a search, in our DFT code, 17 runs (179 to 180 atoms): 164 to 1,293 s each on 4 vCPUs (AMD EPYC, Intel Xeon).", "relaxations with a learned potential, and not DFT (179 atoms): 7 s on one shared H100.", "r²SCAN relaxation and single point, in our DFT code, 3 runs (179 to 180 atoms): 182 to 702 s each on 8 vCPUs (AMD EPYC, Intel Xeon).", "single points in HSE06, DD-PBE0, HISS, with the search for lower states, in our DFT code, 3 runs (179 to 180 atoms): 41 to 69 s each on one H100.", "HSE06 relaxation and single point, in our DFT code, 3 runs (179 to 180 atoms): 23 to 28 s each on one H100.", "the molecule O₂ in each method, in our DFT code (2 atoms): 52 s on one H200.", "r²SCAN force constants by finite differences, in our DFT code (180 atoms): 311 s on 8 vCPUs (AMD EPYC).", "single points in r²SCAN, HSE06, DD-PBE0, HISS, with the search for lower states, in our DFT code (180 atoms): 133 s on one H100.", "single points in HSE06, with the search for lower states, in our DFT code (180 atoms): 40 s on one H100."]}